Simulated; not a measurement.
{"title": "Selective deposition: a molecule's loss from a full layer of SiMe₃Cl [chlorotrimethylsilane] on bare W(110), by H₂O [water]", "notation": "A star marks what is bound to the surface. Where an atom or a bond is called the face's, it may be the layer's.", "scope": "Only a few sorts of loss were searched, and “the by-product” is whatever leaves the layer. The co-reactant has to react within the layer. Any that splits elsewhere on the metal and diffuses in is left out. No other isomer of what leaves was searched.", "series": [{"series": "Selective deposition: a molecule's loss from a layer of SiMe₃Cl [chlorotrimethylsilane] on each surface, by H₂O [water]", "what_changes": "the surface"}, {"series": "Selective deposition: a molecule's loss from a layer of each inhibitor on bare W(110), by H₂O [water]", "what_changes": "the inhibitor"}, {"series": "Selective deposition: a molecule's loss from a layer of SiMe₃Cl [chlorotrimethylsilane] on bare W(110), by each co-reactant", "what_changes": "the co-reactant"}], "method": {"slab": "The slab was cut from the bulk crystal, with 4 atomic layers. The lowest 2 are held at the bulk's places. Its pattern was then repeated in a wider cell. It carries a layer of SiC₃H₉ and Cl from SiMe₃Cl, held by Si–W bonds (SiMe₃Cl → SiC₃H₉* + Cl*), with 3 in the cell, or 2.0 per nm². Learned potentials proposed that packing, and it's full by our own criterion. For each sort of loss up to three molecules were tried, from the half that the potential finds better held (or the nearest pairs, for a disulfide), and the easiest is given. A weaker one may go sooner, and the last ones later. For this record DFT relaxed all but the 42 held atoms of the slab's 126 (W₈₄Si₃C₉H₂₇Cl₃), in a periodic cell of 12.94 by 12.94 Å at 118° (1.48 nm²) that is 27.5 Å high.", "dft": "Plane-wave PAW DFT, with a cutoff of 540 eV (around which the plane waves fade out), a 2×2 mesh of k-points shifted from Γ by 0.5 and 0.5 of a step, Gaussian smearing of 0.2 eV and a dipole correction. Each gas is one molecule in a box, at the same cutoff. Structures were converged on r²SCAN+rVV10's own forces, to 0.03 eV/Å unless a doubt says otherwise, by our optimiser, in which a learned potential only chooses the next point. Each energy is then a single point with a search for lower electronic states, magnetic ones included. The values in optB88-vdW, rev-vdW-DF2 and RPBE are such single points on r²SCAN+rVV10's structures, and not those methods' own minima or saddles. RPBE has no dispersion term, so can put a state that dispersion binds, as it does a large adsorbed molecule, far too high.", "search_for_poses": "The bound state is the lowest unreacted one that the searches for reactions met, so only places near the reacting sites were tried.", "search_for_reactions": "The sorts of reaction were chosen by rule, from the molecule's groups and the face's sites. Each was searched with the potential PET-MAD (PET-MAD-S 1.6, learned from r²SCAN without spin), with D3(BJ) added, from many docked starts at a few sites of each kind, by climbing from half-made bonds and by driving them. DFT followed the likeliest paths of the likeliest sorts, going by their tops and by how firmly their products are held. A product is its own path's, and a lower one may lie at another site. A saddle has a negative curvature in DFT, and was followed down on both sides. No barrier was searched for between the gas, the bound state and a path's own start. A lower path, or another reaction altogether, may exist.", "warnings": "The optimiser's points go through the program's interface for dynamics, which can warn of a trajectory's energy whenever the search jumps to an unrelated structure. A real change of electronic state at a given structure shows against its single point, and is then listed as a doubt.", "states": "All of these are r²SCAN+rVV10's, unless a key names another method. An atom's number is its place in the cell, and a bonded neighbour is any atom within about 1.3 times the sum of the covalent radii, which at a saddle can be a mere contact. Energies count from the surface before the step, with any arriving gas far away. An imaginary wavenumber is from DFT's curvature along a direction that the optimiser's model gave, so its size is a lower limit. Where a molecule has no bound empty level, its LUMO is a state of its box. A d band's centre is taken from 10 eV below the Fermi level to 5 eV above. The dipole is the whole cell's, and is positive where its positive end is on top. Lists of vibrations hold the other atoms still, and so can give a smaller imaginary one. Positions are those of the molecule and the atoms that hold it, with the vacuum along +z."}, "known_errors": ["This method's transition states missed our check against measurements: r²SCAN+rVV10 put 18 of 19, mostly of small molecules on silicon and metals, lower against the gas than experiments do, and was off by 0.38 eV on average (76% of their mean size, or 3.7 decades in a rate at 250 °C), and rev-vdW-DF2 by 0.30 eV (59%). A second check judged r²SCAN+rVV10's mean errors by pass marks that we fixed beforehand. Its measurements are mostly of small molecules, and its desorptions mostly of weakly bound ones, near 200 K. The 55 free-energy barriers to desorption from metals were 22% off, mostly too high, which passes, but is no better than guessing one value for all (rev-vdW-DF2 was 30% off, mostly too low, and misses). Without Au and Ag r²SCAN+rVV10's error is 32%, which would miss. The 31 on bare oxides and graphite were 18% off, which passes (rev-vdW-DF2 was 29% off, and misses). The 20 prefactors of desorption were 1.5 decades off, mostly too high, which only just passes, but is no better than guessing one value for all. The 16 free-energy barriers to a first reaction on metals were 26% off, mostly too low, which misses (rev-vdW-DF2 was 26% off, mostly too low, and misses). The 14 free-energy barriers to a layer's decomposition on metals were 51% off, mostly too high, which misses, and is no better than guessing one value for all (rev-vdW-DF2 was 50% off, and misses). The worst was four times too high, in a perfect layer that left its fragments no free site, and 3 more layers gave no value. The 10 chances that a precursor reacts at a collision were 4.2 decades off, too high in 8, which misses, and is no better than guessing one value for all (rev-vdW-DF2 was 4.0 decades off, too high in 8, and misses). About half of those references are our estimates from the dose that saturates a face, whereas the calculation is for its best site. The 12 chances that H₂ or CH₄ reacts at a collision with a metal were 1.6 decades off, too high in 12, which passes (rev-vdW-DF2 was 1.0 decades off, too high in 10, and passes). The 43 full layers' densities were 27% off, which misses. On metals the outcome was right for 42 of 43 molecules that react on heating, and 18 of 27 that leave whole, which misses. Another 5 of its slowest cases hadn't ended. No rate was checked for a precursor of Mo, Ru or Hf, on a native oxide, or for any precursor on a layer.", "Outside the rates, energies are electronic ones, extrapolated to no smearing, with no zero-point, thermal or entropy terms and no spin–orbit coupling. They hold for this slab and coverage, and the slab's size wasn't varied for this case.", "The layer is one small, perfect patch, and its neighbours' rearranging adds noise to every energy. A molecule beside a gap, a step or an earlier loss may go much sooner. One that has made further bonds to the face or to its neighbours, which this layer leaves out, may go much later.", "These are calculated steps on ideal slabs, and no forecast of whether or where a film grows, even where the methods agree. A rule that we built on such steps called 22 of 50 published cases of selective deposition rightly (44%), where always saying “no selectivity” gets 25."], "doubts": ["Some of these results are doubtful; see the notes after them."], "binding": {"value": {"quantity": "adsorption energy, which is negative where it binds. With its sign turned it's the barrier to desorption, if none lies in the way of adsorption"}, "held_by": "1 bond between its O and the face's W and 1 hydrogen bond between its H and the face's Cl", "shortest_distances_Å": {"its O to the face's W": 2.3, "its H to the face's Cl": 2.07}, "states": {"the surface alone": {"bonded_neighbours_Å": {"W82": "Cl126 2.46, 10 W at 2.65 to 3.20", "Cl126": "W82 2.46, W65 2.64, W66 2.64"}, "bader_charges_e": {"W82": 0.18, "Cl126": -0.66}, "work_function_eV": 3.5, "d_band_centres_from_the_fermi_level_eV": {"W82": -0.41}, "dipole_e_Å": 1.28}, "the free molecule": {"bonded_neighbours_Å": {"O127": "H128 0.96, H129 0.96", "H129": "O127 0.96"}, "bader_charges_e": {"O127": -1.13, "H129": 0.57}, "homo_lumo_gap_eV": {"r²SCAN+rVV10": 7.22}}, "the bound molecule": {"bonded_neighbours_Å": {"W82": "O127 2.30, 10 W at 2.68 to 3.17", "Cl126": "W78 2.57, W66 2.64", "O127": "H128 0.97, H129 0.98, W82 2.30", "H129": "O127 0.98"}, "bader_charges_e": {"W82": 0.23, "Cl126": -0.68, "O127": -1.21, "H129": 0.61, "sum over the atoms from the gas": -0.02}, "work_function_eV": 3.47, "dipole_e_Å": 1.31}}, "vibrations": {"method": "r²SCAN+rVV10, harmonic, with imaginary wavenumbers written as negative", "moving_atoms": "H3ClO", "zero_point_energy_less_the_reactants_eV": 0.08, "wavenumbers_per_cm": [3654, 3362, 2496, 1550, 1180, 924, 753, 494, 316, 250, 236, 198, 190, 121, 101]}, "positions_Å": "W66 -0.60 8.24 12.63; W78 -3.08 7.07 12.63; W82 -0.35 5.45 12.66; Cl126 -2.05 7.94 14.82; O127 -0.17 5.63 14.95; H128 0.76 5.88 15.00; H129 -0.70 6.42 15.19"}, "reactions": [{"sort": "the group's replacement by the co-reactant", "equation": "C₃H₉Si* + H₂O → C₃H₁₀Si + OH*", "reacting_bonds": {"where_the_path's_search_began": "at a W atom bonded to one Si and ten W, for the first molecule that was tried", "bonds_to_form": ["H128–Si99"], "bonds_to_break": ["O127–H128"], "pairs_that_the_search_drew_together": ["O127–W64"], "bonds_free_to_break_or_stay": ["Si99–W64", "Si99–W81", "Si99–W84", "C104–W84", "C108–W81"]}, "outcome": "One saddle was found on the path. After that the atoms had to be dragged into the product's bonding, and fell out of it when they were let go, so the path's end is no minimum. The path's end lies 0.16 eV above the saddle, so the whole step needs more than its barrier.", "values": [{"quantity": "barrier, from the bound molecule to the highest saddle"}, {"quantity": "energy of the highest saddle, from the reactants apart", "eV": {"r²SCAN+rVV10": -0.22, "optB88-vdW": -0.12, "rev-vdW-DF2": -0.13, "RPBE": 0.52}, "agreement": "The slab's 3 methods with dispersion agree on the sign, and span 0.10 eV, or 45% of r²SCAN+rVV10's value. RPBE, without dispersion, has the opposite sign to r²SCAN+rVV10."}, {"quantity": "reaction energy with the by-product in the gas, from the reactants apart", "eV": {"r²SCAN+rVV10": 0.21, "optB88-vdW": -0.09, "rev-vdW-DF2": 0.05, "RPBE": -0.89}, "agreement": "The slab's 3 methods with dispersion disagree on the sign, and span 0.30 eV, or 143% of r²SCAN+rVV10's value. RPBE, without dispersion, has the opposite sign to r²SCAN+rVV10."}], "notes": ["Where two minima follow each other on the path, the saddle between them wasn't located. They can differ in conformation or in bonding."], "states": [{"state": "the path's start", "is": "a minimum", "energy_eV": -0.6, "lengths_Å": {"H128–Si99": 3.36, "O127–H128": 0.97, "O127–W64": 3.86, "Si99–W64": 2.59, "Si99–W81": 2.83, "Si99–W84": 2.74, "C104–W84": 2.62, "C108–W81": 2.7}, "bonded_neighbours_Å": {"W64": "Si99 2.59, 10 W at 2.68 to 3.16", "W81": "H111 2.15, 10 W at 2.70 to 3.19, Si99 2.83", "W84": "H107 2.15, C104 2.62, 10 W at 2.70 to 3.21, Si99 2.74", "Si99": "C108 1.91, C100 1.91, C104 1.91, W64 2.59, W84 2.74, W81 2.83", "C104": "H105 1.09, H106 1.09, H107 1.12, Si99 1.91, W84 2.62", "C108": "H110 1.09, H109 1.09, H111 1.12, Si99 1.91", "O127": "H128 0.97, H129 0.98, W82 2.30", "H128": "O127 0.97"}, "bader_charges_e": {"W64": 0.02, "W81": 0.13, "W84": 0.16, "Si99": 1.85, "C104": -0.79, "C108": -0.78, "O127": -1.21, "H128": 0.58, "sum over the atoms from the gas": -0.02}, "work_function_eV": 3.47, "dipole_e_Å": 1.31, "other_bonds_since_the_reactants": "W78–Cl126, W80–Cl112 and W82–O127 formed, and W65–Cl126, W78–Cl112 and W82–Cl126 parted"}, {"state": "the saddle", "is": "a saddle", "energy_eV": -0.22, "lengths_Å": {"H128–Si99": 2.91, "O127–H128": 1.28, "O127–W64": 3.58, "Si99–W64": 2.59, "Si99–W81": 2.86, "Si99–W84": 2.75, "C104–W84": 2.62, "C108–W81": 2.7}, "angles_deg": {"O127–H128–Si99": 98, "W64–Si99–H128": 53, "W81–Si99–H128": 70, "W84–Si99–H128": 112}, "imaginary_wavenumber_per_cm": 1348, "bonded_neighbours_Å": {"W64": "Si99 2.59, 10 W at 2.69 to 3.16", "W81": "H111 2.14, 10 W at 2.70 to 3.19, Si99 2.86", "W84": "H107 2.15, C104 2.62, 10 W at 2.72 to 3.21, Si99 2.75", "Si99": "C100 1.90, C108 1.91, C104 1.91, W64 2.59, W84 2.75, W81 2.86", "C104": "H105 1.09, H106 1.09, H107 1.12, Si99 1.91, W84 2.62", "C108": "H110 1.09, H109 1.09, H111 1.13, Si99 1.91", "O127": "H129 0.97, W82 2.21", "H128": "W82 2.07"}, "bader_charges_e": {"W64": 0.07, "W81": 0.15, "W84": 0.17, "Si99": 1.88, "C104": -0.79, "C108": -0.78, "O127": -1.14, "H128": 0.11}, "work_function_eV": 3.53, "dipole_e_Å": 1.25, "other_bonds_since_the_reactants": "W78–Cl126, W80–Cl112, W82–O127, W82–H128 and W83–Cl126 formed, and W65–Cl126, W78–Cl112 and W82–Cl126 parted"}, {"state": "intermediate 1", "is": "a minimum", "energy_eV": -2.02, "lengths_Å": {"H128–Si99": 3.09, "O127–H128": 2.73, "O127–W64": 3.31, "Si99–W64": 2.59, "Si99–W81": 2.81, "Si99–W84": 2.77, "C104–W84": 2.62, "C108–W81": 2.64}, "bonded_neighbours_Å": {"W64": "H128 1.90, Si99 2.59, 10 W at 2.64 to 3.15", "W81": "H111 2.12, C108 2.64, 10 W at 2.69 to 3.19, Si99 2.81", "W84": "H107 2.15, C104 2.62, 10 W at 2.67 to 3.20, Si99 2.77", "Si99": "C100 1.90, C108 1.91, C104 1.91, W64 2.59, W84 2.77, W81 2.81", "C104": "H105 1.09, H106 1.09, H107 1.12, Si99 1.91, W84 2.62", "C108": "H110 1.09, H109 1.09, H111 1.13, Si99 1.91, W81 2.64", "O127": "H129 0.97, W82 2.13, W65 2.18", "H128": "W64 1.90, W69 2.00, W65 2.05"}, "bader_charges_e": {"W64": 0.2, "W81": 0.15, "W84": 0.16, "Si99": 1.89, "C104": -0.79, "C108": -0.78, "O127": -1.22, "H128": -0.47}, "work_function_eV": 3.55, "dipole_e_Å": 1.24, "other_bonds_since_the_reactants": "W64–H128, W65–O127, W65–H128, W69–H128, W78–Cl126, W80–Cl112 and W82–O127 formed, and W65–Cl126, W78–Cl112 and W82–Cl126 parted"}, {"state": "the path's end", "is": "no minimum, but the point to which the atoms were dragged", "energy_eV": -0.06, "lengths_Å": {"H128–Si99": 1.48, "O127–H128": 3.57, "O127–W64": 3.21, "Si99–W64": 5.22, "Si99–W81": 5.54, "Si99–W84": 5.44, "C104–W84": 5.22, "C108–W81": 5.3}, "other_bonds_since_the_reactants": "W65–O127, W78–Cl126, W80–Cl112 and W82–O127 formed, and W65–Cl126, W78–Cl112, W81–H111, W82–Cl126 and W84–H107 parted"}, {"state": "the surface after the step", "is": "a minimum", "lengths_Å": {"O127–W64": 3.21}, "bonded_neighbours_Å": {"W64": "10 W at 2.62 to 3.12", "W81": "10 W at 2.64 to 3.15", "W84": "10 W at 2.64 to 3.14", "O127": "H129 0.97, W82 2.13, W65 2.15"}, "bader_charges_e": {"W64": -0.03, "W81": -0.03, "W84": -0.03, "O127": -1.22}, "work_function_eV": 3.77, "dipole_e_Å": 1.05, "other_bonds_since_the_reactants": "W65–O127, W78–Cl126, W80–Cl112 and W82–O127 formed, and W65–Cl126, W78–Cl112 and W82–Cl126 parted"}, {"state": "the leaving gas", "is": "a molecule of SiC₃H₁₀", "lengths_Å": {"H128–Si99": 1.49}, "bonded_neighbours_Å": {"Si99": "H128 1.49, C100 1.87, C104 1.87, C108 1.87", "C104": "H107 1.09, H105 1.09, H106 1.09, Si99 1.87", "C108": "H111 1.09, H110 1.09, H109 1.09, Si99 1.87", "H128": "Si99 1.49"}, "bader_charges_e": {"Si99": 2.9, "C104": -0.73, "C108": -0.73, "H128": -0.72}, "homo_lumo_gap_eV": {"r²SCAN+rVV10": 7.37}}], "vibrations_at_its_top": {"method": "r²SCAN+rVV10, harmonic, with imaginary wavenumbers written as negative", "moving_atoms": "C3H12OSiW", "zero_point_energy_less_the_reactants_eV": -0.09, "wavenumbers_per_cm": [3723, 3136, 3112, 3110, 3083, 3036, 3030, 2991, 2614, 2607, 2488, 1462, 1451, 1446, 1433, 1356, 1336, 1329, 1317, 1228, 1184, 1168, 980, 923, 850, 831, 774, 749, 731, 717, 672, 666, 647, 609, 481, 403, 376, 332, 306, 280, 243, 226, 212, 204, 196, 175, 152, 149, 137, 129, 123, 114, 93, -1349]}, "positions_Å": {"the saddle": "W64 2.34 3.85 12.66; W81 -0.18 2.69 12.73; W82 -0.37 5.46 12.66; W84 2.55 1.14 12.74; Si99 1.71 2.66 14.88; C100 2.46 3.83 16.18; H101 2.32 3.37 17.17; H102 3.53 3.96 16.00; H103 1.97 4.80 16.17; C104 2.62 1.05 15.36; H105 3.54 1.36 15.86; H106 1.98 0.50 16.05; H107 2.97 0.25 14.65; C108 -0.11 2.47 15.42; H109 -0.22 1.53 15.97; H110 -0.34 3.33 16.06; H111 -0.97 2.43 14.70; O127 0.06 5.56 14.83; H128 1.10 5.39 14.11; H129 0.04 6.49 15.09", "the surface after the step": "W64 2.35 3.77 12.59; W65 2.13 6.55 12.67; W81 -0.16 2.71 12.61; W82 -0.32 5.38 12.63; W84 2.52 1.14 12.62; O127 0.83 6.02 14.31; H129 0.47 6.77 14.80"}}, {"sort": "the group's removal with the co-reactant", "equation": "C₃H₉Si* + H₂O → C₃H₁₀OSi + H*", "reacting_bonds": {"where_the_path's_search_began": "with its hydrogen going to a W atom bonded to one Si and ten W, for the first molecule that was tried", "bonds_to_form": ["Si99–O127"], "bonds_to_break": ["O127–H128", "Si99–W64"], "pairs_that_the_search_drew_together": ["H128–W64"], "bonds_free_to_break_or_stay": ["Si99–W81", "Si99–W84", "C104–W84", "C108–W81"]}, "outcome": "Three saddles were found on the path.", "doubts": ["Some of these results are doubtful; see the notes after them."], "values": [{"quantity": "barrier, from the bound molecule to the highest saddle"}, {"quantity": "energy of the highest saddle, from the reactants apart", "eV": {"r²SCAN+rVV10": 0.06, "optB88-vdW": 0.21, "rev-vdW-DF2": 0.17, "RPBE": 0.88}, "agreement": "The slab's 3 methods with dispersion agree on the sign, and span 0.15 eV, about a value near zero. RPBE, without dispersion, has the same sign as r²SCAN+rVV10."}, {"quantity": "largest rise to a saddle on the path itself, between the two states that give it in r²SCAN+rVV10", "definition": "The energy of saddle 2 less that of intermediate 1. It's the path's largest rise from a minimum to a later saddle.", "eV": {"r²SCAN+rVV10": 1.76, "optB88-vdW": 1.41, "rev-vdW-DF2": 1.56, "RPBE": 1.35}, "agreement": "The slab's 3 methods with dispersion span 0.35 eV, or 20% of r²SCAN+rVV10's value."}, {"quantity": "reaction energy with all the products on the surface, from the reactants apart", "eV": {"r²SCAN+rVV10": -1.4, "optB88-vdW": -1.54, "rev-vdW-DF2": -1.31, "RPBE": -1.25}, "agreement": "The slab's 3 methods with dispersion agree on the sign, and span 0.23 eV, or 16% of r²SCAN+rVV10's value. RPBE, without dispersion, has the same sign as r²SCAN+rVV10."}, {"quantity": "reaction energy with the by-product in the gas, from the reactants apart", "eV": {"r²SCAN+rVV10": -0.21, "optB88-vdW": -0.33, "rev-vdW-DF2": -0.26, "RPBE": -1.34}, "agreement": "The slab's 3 methods with dispersion agree on the sign, and span 0.12 eV, or 57% of r²SCAN+rVV10's value. RPBE, without dispersion, has the same sign as r²SCAN+rVV10."}, {"quantity": "desorption energy of the by-product, which includes the surface's relaxation afterwards, with no barrier searched for"}], "notes": ["Where two minima follow each other on the path, the saddle between them wasn't located. They can differ in conformation or in bonding."], "states": [{"state": "saddle 1", "is": "a saddle", "energy_eV": 0.06, "lengths_Å": {"Si99–O127": 3.3, "O127–H128": 1.17, "Si99–W64": 2.6, "H128–W64": 2.22, "Si99–W81": 2.76, "Si99–W84": 2.82, "C104–W84": 2.62, "C108–W81": 2.57}, "angles_deg": {"H128–O127–Si99": 46, "W64–Si99–O127": 64, "W81–Si99–O127": 123, "W84–Si99–O127": 77}, "imaginary_wavenumber_per_cm": 1216, "bonded_neighbours_Å": {"W64": "Si99 2.60, 10 W at 2.66 to 3.21", "W81": "H111 2.10, C108 2.57, 10 W at 2.69 to 3.19, Si99 2.76", "W84": "H107 2.12, C104 2.62, 10 W at 2.68 to 3.19, Si99 2.82", "Si99": "C100 1.91, C104 1.92, C108 1.93, W64 2.60, W81 2.76, W84 2.82", "C104": "H105 1.09, H106 1.09, H107 1.13, Si99 1.92, W84 2.62", "C108": "H110 1.09, H109 1.09, H111 1.13, Si99 1.93, W81 2.57", "O127": "H129 0.97, H128 1.17, W68 2.29, W69 2.39", "H128": "O127 1.17, W69 2.14"}, "bader_charges_e": {"W64": 0.02, "W81": 0.14, "W84": 0.14, "Si99": 1.83, "C104": -0.78, "C108": -0.78, "O127": -1.19, "H128": 0.29}, "work_function_eV": 3.47, "dipole_e_Å": 1.3, "other_bonds_since_the_reactants": "W68–O127, W69–O127 and W69–H128 formed"}, {"state": "the path's end", "is": "a minimum", "energy_eV": -1.4, "lengths_Å": {"Si99–O127": 1.71, "O127–H128": 4.4, "Si99–W64": 4.26, "H128–W64": 1.92, "Si99–W81": 4.49, "Si99–W84": 3.7, "C104–W84": 5.0, "C108–W81": 3.7}, "bonded_neighbours_Å": {"W64": "H128 1.92, 10 W at 2.65 to 3.19", "W81": "10 W at 2.66 to 3.17", "W84": "O127 2.21, 10 W at 2.69 to 3.22", "Si99": "O127 1.71, C108 1.85, C100 1.86, C104 1.86", "C104": "H106 1.09, H107 1.09, H105 1.09, Si99 1.86", "C108": "H109 1.09, H110 1.10, H111 1.10, Si99 1.85", "O127": "H129 0.97, Si99 1.71, W84 2.21", "H128": "W64 1.92, W65 1.99, W69 2.06"}, "bader_charges_e": {"W64": 0.12, "W81": -0.04, "W84": 0.23, "Si99": 3.03, "C104": -0.76, "C108": -0.79, "O127": -1.45, "H128": -0.5}, "work_function_eV": 3.26, "dipole_e_Å": 1.47, "other_bonds_since_the_reactants": "W65–H128, W69–H128 and W84–O127 formed, and W81–H111 and W84–H107 parted"}, {"state": "the surface after the step", "is": "a minimum", "lengths_Å": {"H128–W64": 1.92}, "bonded_neighbours_Å": {"W64": "H128 1.92, 10 W at 2.66 to 3.15", "W81": "10 W at 2.66 to 3.18", "W84": "10 W at 2.66 to 3.20", "H128": "W64 1.92, W65 2.00, W69 2.06"}, "bader_charges_e": {"W64": 0.13, "W81": -0.05, "W84": -0.07, "H128": -0.5}, "work_function_eV": 3.76, "dipole_e_Å": 1.05, "other_bonds_since_the_reactants": "W65–H128 and W69–H128 formed"}], "notes_on_the_results": {"doubts": ["The path's start lies 0.45 eV above the adsorbed complex. No path up to it was converged, so a higher saddle may lie there."]}}], "rates": {"about": "Rates are by transition-state theory, from each named method's energies on r²SCAN+rVV10's structures, with a value for each temperature. The spread is the range of the methods' logarithms. rev-vdW-DF2 and optB88-vdW are close kin, so their agreement shows little. Gases are ideal, with their translation, rigid rotation, symmetry number and spin. Calculated vibrations are r²SCAN+rVV10's harmonic ones, of the whole molecule and of the surface's light atoms that it engages. A small imaginary one counts as real, and any under 50 cm⁻¹ is raised to that. Estimated vibrations come from a rule of ours, which turns a gas's rigid motions into soft vibrations and is fitted to calculated ones, so their prefactors are only typical ones. On 919 calculated states, most of them outside that fit, it misses the free energy's thermal part by 12% on average (about 13-fold in a rate at 280 °C), and by far more with bulky ligands, so it's shifted to match a like calculated state where there is one. Every site is taken to cover 0.2 nm², to match the calculated one, to ignore its neighbours and to trap each molecule that strikes it while it's empty. Desorption follows from that by detailed balance. “At once” marks a constant over kT/h, about 10¹³ s⁻¹, where this theory fails and no spread is given. A reaction's rate is how fast an unreacted site is converted for good, if that were its only reaction. A layer's group that leaves as a molecule counts as lost only once it's in the gas. The rate includes the wait for a molecule, so it can't exceed the collisions, and methods that all reach that limit may still differ on the barrier. Tunnelling, other conformers and a weakly bound molecule's free gliding are left out, so the spread isn't the whole error. These are single steps on an ideal face, and not rates of growth.", "celsius": [150, 250, 350, 450], "gas_pressure_Pa": 10, "log10_collisions_with_a_site_per_second": [4.8, 4.7, 4.7, 4.7], "the_whole_molecule": {"vibrations": "calculated", "entropy_of_adsorption_J_per_mol_K_at_250_C_and_1_bar": -144, "desorption": {"log10_prefactor_per_second_at_250_C": 16.0, "arrhenius_activation_energy_eV_at_250_C": {"r²SCAN+rVV10": 0.52, "rev-vdW-DF2": 0.41, "optB88-vdW": 0.46}, "log10_rate_constant_per_second": {"r²SCAN+rVV10": [9.9, 11.1, 11.8, 12.4], "rev-vdW-DF2": [11.1, 12.1, 12.7, 13.1], "optB88-vdW": [10.5, 11.5, 12.2, 12.7], "spread": [1.2, 1.0, 0.9, 0.7]}}, "log10_share_of_sites_taken_if_it_did_not_react": {"r²SCAN+rVV10": [-5.1, -6.3, -7.1, -7.7], "rev-vdW-DF2": [-6.3, -7.3, -8.0, -8.4], "optB88-vdW": [-5.7, -6.8, -7.6, -8.1], "spread": [1.2, 1.0, 0.9, 0.7]}}, "reactions": [{"equation": "C₃H₉Si* + H₂O → C₃H₁₀Si + OH*", "note": "Its path passes through a minimum at -2.02 eV in r²SCAN+rVV10, and its rate includes the wait there, with another state's vibrations standing in for that minimum's.", "vibrations": "calculated", "over_its_transition_state_from_the_bound_molecule": {"log10_prefactor_per_second_at_250_C": 12.6, "arrhenius_activation_energy_eV_at_250_C": {"r²SCAN+rVV10": 0.23, "rev-vdW-DF2": 0.22, "optB88-vdW": 0.29}, "log10_rate_constant_per_second": {"r²SCAN+rVV10": [9.8, 10.4, 10.7, 11.0], "rev-vdW-DF2": [10.0, 10.5, 10.8, 11.1], "optB88-vdW": [9.2, 9.9, 10.3, 10.6], "spread": [0.8, 0.6, 0.5, 0.5]}}, "log10_chance_that_a_colliding_molecule_reacts_before_it_leaves": {"r²SCAN+rVV10": [-0.6, -0.8, -1.2, -1.4], "rev-vdW-DF2": [-1.2, -1.6, -1.9, -2.0], "optB88-vdW": [-1.3, -1.7, -2.0, -2.1], "spread": [0.7, 0.9, 0.8, 0.7]}, "log10_rate_per_site_per_second_if_it_were_the_only_reaction": {"r²SCAN+rVV10": [-8.9, -3.6, -0.1, 2.4], "rev-vdW-DF2": [-4.5, -0.1, 2.6, 2.6], "optB88-vdW": [-3.1, 1.1, 2.7, 2.6], "spread": [5.8, 4.7, 2.8, 0.2]}}, {"equation": "C₃H₉Si* + H₂O → C₃H₁₀OSi + H*", "note": "Its path passes through a minimum at -1.96 eV in r²SCAN+rVV10, and its rate includes the wait there, with another state's vibrations standing in for that minimum's.", "vibrations": "calculated and estimated", "over_its_transition_state_from_the_bound_molecule": {"log10_prefactor_per_second_at_250_C": 12.8, "arrhenius_activation_energy_eV_at_250_C": {"r²SCAN+rVV10": 0.51, "rev-vdW-DF2": 0.52, "optB88-vdW": 0.61}, "log10_rate_constant_per_second": {"r²SCAN+rVV10": [6.7, 7.9, 8.7, 9.2], "rev-vdW-DF2": [6.6, 7.8, 8.6, 9.2], "optB88-vdW": [5.5, 6.9, 7.9, 8.5], "spread": [1.2, 1.0, 0.8, 0.7]}}, "desorption_of_its_by_product": {"log10_prefactor_per_second_at_250_C": 20.7, "arrhenius_activation_energy_eV_at_250_C": {"r²SCAN+rVV10": 1.22, "rev-vdW-DF2": 1.07, "optB88-vdW": 1.23}, "log10_rate_constant_per_second": {"r²SCAN+rVV10": [6.1, 8.9, 10.8, 12.1], "rev-vdW-DF2": [7.8, 10.3, 12.0, 13.1], "optB88-vdW": [6.0, 8.8, 10.7, 12.0], "spread": [1.8, 1.5, 1.3, 1.1]}}, "log10_chance_that_a_colliding_molecule_reacts_before_it_leaves": {"r²SCAN+rVV10": [-3.1, -3.2, -3.2, -3.1], "rev-vdW-DF2": [-4.5, -4.3, -4.1, -3.9], "optB88-vdW": [-4.9, -4.6, -4.4, -4.2], "spread": [1.8, 1.4, 1.2, 1.1]}, "log10_rate_per_site_per_second_if_it_were_the_only_reaction": {"r²SCAN+rVV10": [-8.0, -3.9, -1.1, 0.8], "rev-vdW-DF2": [-5.6, -2.0, 0.2, 0.7], "optB88-vdW": [-3.8, -0.6, 0.3, 0.5], "spread": [4.2, 3.3, 1.4, 0.3]}}]}, "notes_on_the_results": {"doubts": ["The face has rearranged under the bound molecule, in that 3 of its W–Cl bonds parted. The binding includes that, and no barrier to it was searched for."]}, "run_times": ["r²SCAN+rVV10 relaxation, with the learned potential PET-MAD choosing the steps, 11 runs (114 to 129 atoms): 129 to 499 s each on 16 vCPUs (AMD EPYC, Intel Xeon).", "r²SCAN+rVV10 single point, with a search for lower electronic states, 23 runs (114 to 129 atoms): 777 to 2,365 s each on 16 vCPUs (AMD EPYC, Intel Xeon).", "r²SCAN+rVV10 relaxation of a molecule in the DFT code, with the learned potential PET-MAD choosing the steps, 3 runs (3 to 15 atoms): 14 to 28 s each on 8 vCPUs (AMD EPYC).", "r²SCAN+rVV10 single point of a molecule in the DFT code, with a search for lower electronic states, 3 runs (3 to 15 atoms): 15 to 47 s each on 8 vCPUs (AMD EPYC, Intel Xeon).", "search for the step's paths with the learned potential PET-MAD and D3(BJ), 2 runs (129 atoms): 4,003 to 4,266 s each on 32 vCPUs (AMD EPYC, Intel Xeon).", "r²SCAN+rVV10 search for saddles and their ends in the DFT code, with the learned potential PET-MAD choosing the steps, 2 runs (129 atoms): 9,483 to 10,695 s each on 16 vCPUs (AMD EPYC).", "anneals by molecular dynamics, and relaxations with a learned potential, and not DFT, 2 runs (114 to 115 atoms): 16 to 71 s each on one shared H100.", "rev-vdW-DF2 single point of a molecule in the DFT code, with a search for lower electronic states, 3 runs (3 to 15 atoms): 9 to 37 s each on 8 vCPUs (AMD EPYC, Intel Xeon).", "optB88-vdW single point of a molecule in the DFT code, with a search for lower electronic states, 3 runs (3 to 15 atoms): 16 to 37 s each on 8 vCPUs (AMD EPYC, Intel Xeon).", "RPBE single point of a molecule in the DFT code, with a search for lower electronic states, 3 runs (3 to 15 atoms): 6 to 21 s each on 8 vCPUs (AMD EPYC, Intel Xeon).", "rev-vdW-DF2 single point, with a search for lower electronic states (126 atoms): 485 s on 16 vCPUs (AMD EPYC).", "optB88-vdW single point, with a search for lower electronic states (126 atoms): 351 s on 16 vCPUs (AMD EPYC).", "RPBE single point, with a search for lower electronic states (126 atoms): 500 s on 16 vCPUs (AMD EPYC).", "rev-vdW-DF2 single points on 4 structures in the DFT code, with a search for lower electronic states (129 atoms): 1,825 s on 16 vCPUs (AMD EPYC).", "optB88-vdW single points on 4 structures in the DFT code, with a search for lower electronic states (129 atoms): 1,987 s on 16 vCPUs (AMD EPYC).", "RPBE single points on 4 structures in the DFT code, with a search for lower electronic states (129 atoms): 2,068 s on 16 vCPUs (AMD EPYC).", "rev-vdW-DF2 single points on 7 structures in the DFT code, with a search for lower electronic states (129 atoms): 4,118 s on 16 vCPUs (AMD EPYC).", "optB88-vdW single points on 7 structures in the DFT code, with a search for lower electronic states (129 atoms): 3,074 s on 16 vCPUs (AMD EPYC).", "RPBE single points on 7 structures in the DFT code, with a search for lower electronic states (129 atoms): 3,448 s on 16 vCPUs (AMD EPYC).", "r²SCAN+rVV10 force constants by finite differences in the DFT code, 11 runs (115 to 129 atoms): 489 to 5,186 s each on 16 vCPUs (AMD EPYC).", "r²SCAN+rVV10 force constants by finite differences in the DFT code, 2 runs (3 to 14 atoms): 57 to 634 s each on 8 vCPUs (AMD EPYC, Intel Xeon)."]}